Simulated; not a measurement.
{"formula": "Ba2YGaTe5", "space_group": "Cmc2_1", "property": "band gap", "method": {"name": "HSE06, without phonons or spin–orbit coupling, but for the values that name the coupling", "program": "dft", "known_error": "In our tests on 150 semiconductors to which it gave 1 to 4 eV, HSE06 missed the measured gap by 0.3 eV on average, and was up to about 1 eV too narrow in ionic ones."}, "notes": ["The change that spin–orbit coupling makes to the gap is from HSE06 made self-consistent with it.", "In our tests on 16 gaps under 4 eV, HSE06 with the coupling was 0.2 eV narrower than measured on average, and it can be 1 eV narrower in an ionic crystal."], "structure": {"cell": {"a": 4.467, "b": 20.16, "c": 14.149}, "sites": [["Ba", "4a", 0, 0.1215, 0], ["Ba", "4a", 0, 0.1268, 0.3612], ["Y", "4a", 0, 0.204, 0.6625], ["Ga", "4a", 0, 0.4405, 0.2609], ["Te", "4a", 0, 0.0439, 0.653], ["Te", "4a", 0, 0.2969, 0.0175], ["Te", "4a", 0, 0.3126, 0.3168], ["Te", "4a", 0, 0.3518, 0.6795], ["Te", "4a", 0, 0.4984, 0.9207]], "relaxed_in": "r²SCAN+rVV10", "starting_structure": "a measured one from the Crystallography Open Database"}, "values": {"band_gap_eV": 1.08, "gap_type": "direct", "valence_top_at": "Γ", "conduction_bottom_at": "Γ", "least_direct_gap_eV": 1.08, "band_gap_with_spin_orbit_eV": 0.82, "least_direct_gap_with_spin_orbit_eV": 0.82}, "measured": ["Measured: band gap 1.08 eV (powder, diffuse reflectance)."], "ground_state": {"method": "r²SCAN+rVV10", "program": "dft", "energy_above_hull_meV_per_atom": 0, "band_gap_eV": 0.7, "band_gap_with_spin_orbit_eV": 0.47, "magnetic_order": "none"}, "run_times": {"this_property": ["HSE06 single point with band energies (18 atoms, 24 k-points, bands at 1 k-point): 47 s on 32 vCPUs (AMD EPYC).", "HSE06 single point (18 atoms, 10 k-points): 29 s on 16 vCPUs (AMD EPYC).", "HSE06+SOC single point (18 atoms, 10 k-points): 97 s on 32 vCPUs (AMD EPYC).", "Together these used 85 vCPU-minutes."]}}